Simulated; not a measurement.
{"formula": "SrRuO3", "space_group": "C2/c", "property": "orbital make-up of the electronic states", "method": {"name": "r²SCAN, with Löwdin's projections of the states", "program": "our DFT code", "known_error": "In our tests on 61 crystals, our DFT code and VASP agreed within 0.05 eV on a centre and 1 point on a share nine times in ten, but another choice of orbitals often changes a share by 10 to 60% of itself, and typically moves a centre by 0.1 eV, or by 0.3 for an early metal's d and 0.7 for a metal's p."}, "notes": ["Our DFT code projects the states on free atoms' orbitals, made orthogonal by Löwdin's method, and our own script averages over energy, so counts and shares are approximate.", "A shell's centre is the mean energy of the middle 80% of its filled states, over all its element's atoms, and its marks are the means around their 10% and 90% points. Its count includes its share of the bonds, so a formally empty shell has one too.", "What a shell has below the lowest energy that is counted, as in the 2s bands of N, O and F, is left out, so its count can be short.", "Energies are from the Fermi level, and states are counted down to −12 eV. A shell may have gaps between its marks, so its centre is a mean and needn't be a level. Weight in a distant band can pull a mark far out, and the centre too.", "Densities of states are of both spins, and are converged to about 5%, except beside narrow peaks and in dips. Those at the Fermi level are averaged over about 0.1 eV, so beside a steep edge they take in its tail.", "The rest of the states lies in shells that aren't named, such as most elements' outer s, or in no orbital, as between the atoms. Most metals' empty p shells aren't projected on, so their neighbours' counts and shares take in part of that weight.", "The empty d shell of Sr is projected on for the shares, and not for the counts.", "The d shell of Sr is wide enough to take in part of the neighbours' states, so its weight at the Fermi level can be too high.", "The remaining notes are on the crystal's structure and ground state.", "Without a U, r²SCAN can turn an insulating oxide or halide with moments into a metal.", "r²SCAN can give a metal moments that are too large, or that the real one lacks, and can choose the wrong order."], "caution": "The crystal's structure or ground state is in some doubt; see the notes after the results.", "structure": {"cell": {"a": 10.665, "b": 10.001, "c": 5.238, "beta": 94.34}, "sites": [["Sr", "8f", 0.207, 0.1099, 0.294], ["Ru", "4e", 0, 0.4297, 0.25], ["Ru", "4e", 0, 0.7496, 0.25], ["O", "8f", 0.0962, 0.2943, 0.4502], ["O", "8f", 0.0999, 0.418, 0.9301], ["O", "8f", 0.1277, 0.1229, 0.8416]], "relaxed_in": "r²SCAN", "starting_structure": "a calculated one from the Alexandria database"}, "values": {"filled_shells": {"Ru 4d": {"electrons_per_atom": 5.9, "centre_eV": -3.9, "lower_mark_eV": -7.1, "upper_mark_eV": -0.7}, "O 2p": {"electrons_per_atom": 5.0, "centre_eV": -4.53, "lower_mark_eV": -6.9, "upper_mark_eV": -2.1}}, "states_at_the_fermi_level_per_eV_per_atom": 0.33, "mean_states_per_eV_per_atom_in_ranges_from_the_fermi_level": {"−1.5 to 0 eV": 0.44, "−0.3 to 0 eV": 0.33, "0 to 0.3 eV": 0.19, "0 to 1.5 eV": 0.27}, "shares_at_the_fermi_level_percent": {"Ru 4d": 65, "O 2p": 29, "Sr 4d": 3, "the rest": 3}, "states_at_the_fermi_level_per_eV_per_atom_of_its_element": {"Sr 4d": 0.052, "Ru 4d": 1.07, "O 2p": 0.16}}, "ground_state": {"method": "r²SCAN", "program": "our DFT code", "energy_above_hull_meV_per_atom": 134, "magnetic_order": "ferrimagnetic", "kind_of_order_is_decided_in_this_method": false}, "notes_on_the_results": {"notes": ["Within 1.5 eV of the Fermi level the density of states, per eV and atom and averaged over about 0.1 eV, is highest (0.99) at −1.15 eV. It stays above half of that from −1.48 to −0.93 eV. Within 1.5 eV of the Fermi level it is lowest (0.000) at +1.35 eV.", "The remaining notes are on the crystal's structure and ground state.", "The crystal lies 134 meV per atom above another structure of this formula, one from the Materials Project in space group Pnma.", "The magnetic order is undecided, since the lowest states are too close to rank with confidence.", "Against the structure on which the magnetic orders were first compared, the lowest one's relaxation strains the crystal by up to 1.4% and shifts atoms by up to 0.12 Å.", "The ground state leaves out spin–orbit coupling, which is strong on Ru, and can change or remove the moments, and with them the order and any gap."]}, "run_times": {"this_property": ["Our DFT code, r²SCAN single point with density of states, 2 runs (20 atoms, 175 k-points, 1,053-point k-mesh for the density of states, spin-polarised): 2.3 to 2.6 min each on 16 vCPUs (AMD EPYC).", "Of these, the runs added for the analysis of the shells (methods run: r²SCAN) used 37 vCPU-minutes.", "Of these, the runs added for the analysis of the Fermi level (methods run: r²SCAN) used 42 vCPU-minutes.", "A calculation may also rest on runs that weren't added for it."]}}